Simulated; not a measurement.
{"formula": "SrTeF6", "space_group": "C2/m", "property": "band gap's change with temperature", "method": {"name": "the non-adiabatic theory of Allen, Heine and Cardona, with r²SCAN's electrons and harmonic phonons from displaced atoms in a supercell", "program": "VASP 6.6.1, with our DFT code for the Born charges and the electronic permittivity; phonopy 4.13.0 to test the phonons; and our own scripts for the force constants", "known_error": "In our tests on tetrahedral group IV, III–V and II–VI semiconductors, 12 slopes near 300 K were typically 12% off measurement, mostly too gentle, and 15 zero-point shifts 40% off (most against the values in Miglio et al., arXiv:2011.12765), mostly too large in size, but other crystals may err far more: in LiH the method missed nearly all of the gap's measured fall from 0 to 300 K."}, "notes": ["The values leave out spin–orbit coupling.", "The remaining notes are on the crystal's structure and ground state.", "The gap of a halide in r²SCAN is typically 25 to 35% too narrow, by our tests.", "With spin–orbit coupling a gap in r²SCAN is usually too narrow, so it needn't be nearer the real one than the gap without."], "structure": {"cell": {"a": 7.005, "b": 6.619, "c": 5.7, "beta": 108.72}, "sites": [["Sr", "2a", 0, 0, 0], ["Te", "2d", 0, 0.5, 0.5], ["F", "4i", 0.1978, 0, 0.4648], ["F", "8j", 0.0961, 0.298, 0.7971]], "relaxed_in": "r²SCAN", "starting_structure": "a calculated one from the Alexandria database"}, "values": {"slope_at_300_K_meV_per_K": null, "zero_point_shift_meV": null, "shift_at_300_K_meV": null}, "ground_state": {"method": "r²SCAN", "program": "our DFT code", "energy_above_hull_meV_per_atom": 137, "band_gap_eV": 4.01, "band_gap_with_spin_orbit_eV": 3.8, "magnetic_order": "none"}, "notes_on_the_results": {"notes": ["No shift is given. In r²SCAN it has an imaginary phonon, of 22i meV, away from Γ, so there are no harmonic vibrations to average over. That phonon's wave vector is (0.5, 0, −0.5), in the reciprocal axes of the cell that is given. Anharmonicity, which is left out, may still hold a warm crystal in this structure."]}, "run_times": {"this_property": ["Our DFT code, r²SCAN single point (8 atoms, 75 k-points): 8 s on 4 vCPUs (Intel Xeon).", "Our DFT code, r²SCAN DFPT permittivity and Born charges with their ground state (8 atoms, 75 k-points, further k-points of its own for the field's response): 7 s on 16 vCPUs (AMD EPYC).", "The learned potential PET-OMAD, relaxation (8 atoms): 14 s on 4 vCPUs (AMD EPYC).", "The learned potential PET-MAD, relaxation, and quasi-harmonic phonons in supercells (8-atom unit cell): 2.7 min on 4 vCPUs (AMD EPYC)."]}}